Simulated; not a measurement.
{"material": "amorphous As₂₈Ge₈Se₅₉S₅", "family": "infrared chalcogenide glasses", "design": {"base": "Se", "second": "As", "second_percent": 28, "third": "S", "third_percent": 5, "fourth": "Ge", "fourth_percent": 8}, "nominal_atomic_percent": {"As": 28.0, "Ge": 8.0, "S": 5.0, "Se": 59.0}, "method": "One cell of this glass, which learned potentials quenched from the melt and DFT then relaxed. One cell's values scatter about the glass's. The melts were cooled under a load, which was chosen to bring six trial glasses near their measured densities. So fast a quench leaves more disorder than a real glass has, and the composition may really crystallise or unmix. VASP then calculated the cells in r²SCAN+rVV10 at one k-point, without spin. A cell counts as relaxed if no force is over 0.15 eV/Å. A learned potential proposes how the ions follow a strain or a field, and directions in which it slides are pinned. That can leave one cell's modulus a fifth too high. The moduli are Voigt's averages, an upper bound. Neighbours are counted within 0.4 Å of the sum of their covalent radii but not across four-membered rings, and their means are over the atoms. The mean bond length averages each kind of bond's median. The formation energy is from the elements' crystals and molecules, whose runs had their own cutoff and k-meshes, with no correction. The electrons' responses are plain r²SCAN's. The spectrum is of independent electrons on a finer mesh, with the empty bands raised by HSE06's shift. Tauc's line is fitted where α is 100,000 to 400,000 per cm. The index is at 1550 nm, from that spectrum alone. The index leaves out the defects' absorption, below the Tauc gap or under 0.25 eV in r²SCAN. A nearly gapless cell's index can be a fifth from the others'.", "check_against_measurements": {"summary": "Against measurements on chalcogenide films and glasses, this method's mean error, and its root-mean-square error in a change, were: density 3% low and 4% (32 cases, and 1 with no value); Young's modulus 14% low and 20% (32 cases); index 7% high and 11% (18 cases); dielectric constant κ 4% high and 24% (8 cases, and 2 with no value); Tauc gap 22% low and 29% (27 cases). Over amorphous materials of all sorts, they were 1% high and 2% for 50 bond lengths, and 1% high and 13% for 53 coordination numbers. Between like materials the Tauc gap did no better than predicting no change. There were too few cases to judge dielectric constant κ. No formation energy or thermal conductivity was compared.", "properties": {"density": {"bar": "met", "least_change_taken_as_resolved": "10%"}, "Young's modulus": {"bar": "missed, with an error in a change of 20%, against a bar of 13% and 44% for predicting no change", "least_change_taken_as_resolved": "22%"}, "refractive index": {"bar": "missed, with an error in a change of 11%, against a bar of 3.5% and 22% for predicting no change", "least_change_taken_as_resolved": "13%"}, "mean bond length": {"bar": "missed, with an error in a change of 2.7% among films, against a bar of 2% and 22% for predicting no change", "least_change_taken_as_resolved": "4%"}, "mean coordination number": {"bar": "missed, with an error in a change of 13% (15% among films), against a bar of 10% and 69% for predicting no change", "least_change_taken_as_resolved": "17%"}}, "failed": {"Tauc gap, between like materials": "an error in a change of 29%, against a bar of 9% and 24% for predicting no change"}}, "atoms_in_the_cell": {"As": 28, "Ge": 8, "S": 5, "Se": 59}, "density_g_per_cm3": 4.2, "mean_coordination": 2.42, "mean_bond_length_angstrom": 2.399, "formation_energy_ev_per_atom": -0.064, "static_dielectric_constant": 11.498, "refractive_index": 2.691, "tauc_gap_ev": 1.459, "electronic_dielectric_constant": 6.901, "hse06_gap_between_levels_at_gamma_ev": 1.607, "failures": ["It gave no elastic constants. They came out unstable, which this method's noise can cause."], "structure_from_the_learned_potential": {"cubic_cell_side_angstrom": 14.323, "positions_angstrom": {"As": [[0.885, 12.637, 3.269], [13.829, 9.606, 12.537], [9.373, 5.766, 1.353], [7.52, 11.731, 6.938], [4.858, 2.671, 7.351], [4.956, 3.948, 14.207], [9.162, 8.487, 13.845], [7.71, 13.343, 0.596], [6.705, 8.607, 5.536], [0.442, 13.549, 8.157], [12.582, 6.692, 8.423], [7.997, 2.757, 0.906], [3.71, 9.345, 11.034], [5.575, 2.445, 3.753], [2.319, 4.154, 11.528], [0.121, 12.974, 11.732], [13.021, 4.76, 3.845], [12.129, 2.387, 1.162], [13.143, 10.976, 1.478], [12.284, 9.143, 5.514], [13.158, 8.632, 2.216], [7.902, 6.302, 10.966], [6.625, 11.768, 10.68], [3.598, 12.4, 1.322], [3.912, 6.676, 1.42], [13.438, 1.564, 13.575], [13.36, 10.609, 8.606], [10.889, 1.477, 11.459]], "Ge": [[6.61, 5.54, 7.663], [6.355, 11.716, 3.786], [12.512, 1.78, 4.505], [1.174, 7.463, 9.323], [4.333, 5.281, 4.563], [2.433, 1.817, 9.395], [11.313, 1.411, 7.923], [9.635, 4.018, 8.084]], "S": [[2.494, 4.062, 9.266], [9.677, 3.964, 14.322], [14.214, 3.14, 4.947], [4.63, 6.039, 6.66], [0.812, 1.435, 7.924]], "Se": [[1.851, 12.977, 10.038], [5.069, 13.489, 2.931], [11.294, 11.589, 2.885], [5.061, 10.467, 9.353], [8.704, 12.896, 12.897], [10.93, 3.511, 4.035], [0.085, 9.053, 4.189], [2.746, 8.351, 0.13], [11.943, 0.081, 6.044], [4.357, 1.61, 0.341], [0.409, 7.924, 0.295], [3.463, 7.188, 9.943], [6.559, 10.612, 12.815], [6.091, 0.414, 13.456], [11.586, 14.314, 13.227], [9.294, 12.62, 8.304], [1.223, 9.833, 9.231], [6.329, 3.639, 9.02], [6.321, 4.808, 3.389], [3.339, 3.124, 4.376], [1.783, 14.012, 1.502], [2.008, 14.011, 4.921], [9.281, 8.215, 11.448], [9.007, 0.741, 1.736], [7.113, 8.17, 3.209], [4.723, 4.292, 11.888], [6.453, 1.692, 5.849], [2.959, 6.975, 3.607], [0.321, 6.851, 7.193], [2.445, 10.861, 2.757], [10.74, 9.419, 3.661], [7.564, 2.175, 12.936], [13.557, 4.274, 1.502], [4.436, 0.737, 8.721], [6.985, 7.429, 9.032], [11.975, 3.677, 7.716], [2.081, 12.506, 6.691], [8.064, 12.931, 4.904], [12.959, 0.535, 2.552], [8.507, 5.127, 6.291], [11.007, 7.028, 0.169], [5.501, 8.503, 12.453], [11.924, 10.436, 13.791], [12.524, 3.164, 12.033], [12.097, 0.194, 9.782], [2.825, 4.622, 0.776], [1.161, 11.279, 13.116], [8.806, 10.955, 9.918], [11.705, 8.936, 8.919], [7.517, 6.802, 0.165], [13.875, 6.474, 10.667], [8.992, 1.737, 8.252], [2.043, 1.727, 11.709], [7.22, 10.274, 2.086], [9.909, 5.155, 10.143], [12.725, 11.424, 10.84], [5.097, 10.37, 5.277], [11.445, 6.988, 5.722], [8.631, 9.668, 6.464]]}}, "structure_relaxed_by_dft": {"cubic_cell_side_angstrom": 14.366, "positions_angstrom": {"As": [[0.931, 12.851, 3.404], [13.679, 9.697, 12.459], [9.296, 5.651, 1.325], [7.505, 11.818, 6.894], [4.878, 2.62, 7.335], [4.961, 4.142, 14.227], [9.11, 8.488, 13.912], [7.774, 13.301, 0.376], [6.662, 8.663, 5.436], [0.454, 13.536, 8.174], [12.504, 6.664, 8.409], [8.069, 2.683, 0.826], [3.702, 9.32, 11.005], [5.657, 2.463, 3.727], [2.317, 4.151, 11.551], [0.082, 13.013, 11.772], [13.14, 4.805, 3.998], [12.281, 2.489, 1.251], [13.191, 11.148, 1.407], [12.429, 9.163, 5.553], [13.275, 8.794, 2.18], [7.903, 6.247, 11.014], [6.674, 11.72, 10.679], [3.536, 12.4, 1.287], [3.962, 6.816, 1.476], [13.594, 1.633, 13.716], [13.275, 10.602, 8.545], [10.952, 1.456, 11.61]], "Ge": [[6.674, 5.489, 7.692], [6.427, 11.81, 3.665], [12.608, 1.787, 4.592], [1.064, 7.469, 9.319], [4.424, 5.318, 4.575], [2.426, 1.79, 9.404], [11.361, 1.336, 8.014], [9.642, 3.933, 8.158]], "S": [[2.49, 4.041, 9.286], [9.748, 3.905, 14.292], [14.309, 3.138, 5.085], [4.684, 5.977, 6.715], [0.772, 1.388, 7.953]], "Se": [[1.832, 12.996, 10.098], [5.149, 13.558, 2.734], [11.403, 11.712, 2.926], [5.072, 10.48, 9.352], [8.852, 13.071, 12.783], [11.051, 3.548, 4.145], [0.138, 9.03, 4.192], [2.711, 8.521, 0.304], [12.02, 0.057, 6.097], [4.337, 1.825, 0.432], [0.439, 7.904, 0.436], [3.377, 7.209, 9.829], [6.384, 10.58, 12.815], [5.888, 0.566, 13.473], [11.711, 0.066, 13.417], [9.266, 12.62, 8.361], [1.118, 9.845, 9.105], [6.344, 3.575, 9.027], [6.408, 4.841, 3.412], [3.424, 3.165, 4.332], [1.802, 14.105, 1.527], [2.233, 14.112, 5.001], [9.284, 8.164, 11.512], [8.93, 0.594, 1.711], [7.311, 8.295, 3.149], [4.724, 4.392, 11.898], [6.458, 1.619, 5.839], [3.042, 7.042, 3.694], [0.204, 6.831, 7.192], [2.375, 10.976, 2.819], [10.802, 9.612, 3.797], [7.516, 2.166, 12.93], [13.703, 4.375, 1.641], [4.409, 0.681, 8.684], [7.123, 7.387, 9.032], [12.0, 3.615, 7.847], [2.134, 12.529, 6.699], [8.2, 12.892, 4.828], [13.076, 0.6, 2.604], [8.557, 5.026, 6.315], [10.936, 7.126, 0.398], [5.526, 8.448, 12.326], [11.839, 10.451, 13.866], [12.641, 3.134, 12.085], [12.129, 0.138, 9.888], [2.826, 4.806, 0.741], [1.043, 11.254, 13.149], [8.843, 10.877, 9.925], [11.668, 8.925, 9.021], [7.506, 6.746, 0.098], [13.867, 6.475, 10.701], [9.027, 1.632, 8.345], [2.111, 1.698, 11.726], [7.295, 10.365, 1.965], [9.892, 5.046, 10.243], [12.705, 11.452, 10.861], [5.118, 10.453, 5.123], [11.448, 7.061, 5.783], [8.494, 9.66, 6.597]]}}, "run_times": ["melt and quench on a learned NEP in LAMMPS, and an anneal on PET-MAD-S 1.6, 6 runs (100 atoms): 1,252 to 1,293 s each on 4 vCPUs (AMD EPYC).", "r²SCAN+rVV10 relaxation in VASP, 6 runs (100 atoms): 545 to 2,370 s each on 16 vCPUs (AMD EPYC, Intel Xeon).", "r²SCAN response to a field in VASP, 4 runs (100 atoms): 1,056 to 2,585 s each on 16 vCPUs (AMD EPYC, Intel Xeon).", "r²SCAN+rVV10 force constants in VASP, 4 runs (100 atoms): 545 to 1,087 s each on 16 vCPUs (AMD EPYC, Intel Xeon).", "r²SCAN+rVV10 elastic constants in VASP, 5 runs (100 atoms): 730 to 1,078 s each on 16 vCPUs (AMD EPYC, Intel Xeon).", "HSE06 levels in VASP, 4 runs (100 atoms): 170 to 270 s each on 16 vCPUs (AMD EPYC).", "r²SCAN optical spectrum in VASP, 4 runs (100 atoms): 351 to 1,029 s each on 16 vCPUs (AMD EPYC, Intel Xeon).", "r²SCAN+rVV10 elastic constants in VASP, with no result: 1,059 s on 16 vCPUs (Intel Xeon)."]}